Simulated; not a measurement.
{"formula": "Au", "space_group": "Fm-3m", "property": "the elastic constants, and the bulk, shear and Young's moduli", "method": {"name": "small strains, starting from the crystal as relaxed in optB86b-vdW", "program": "VASP 6.6.1", "run_in": "optB86b-vdW", "as_run": ["VASP strained the relaxed crystal, in optB86b-vdW."], "in_general": "The cell is strained slightly along each independent direction, its atoms are relaxed, and the elastic constants are read from the stresses, in the ground state's own method and magnetic order. The moduli are Hill's means for a dense polycrystal at 0 K. They say how a perfect crystal gives at first, and nothing of when it yields or breaks. Our DFT code, VASP or ABINIT gives the forces and stresses, and our own scripts fit the constants to them. Outside our DFT code they also relax the atoms, and they correct VASP's stress for its cutoff."}, "notes": ["VASP strained the relaxed crystal, in optB86b-vdW."], "structure": {"cell": {"a": 4.121}, "sites": [["Au", "4a", 0, 0, 0]], "relaxed_in": "optB86b-vdW", "starting_structure": "a measured one from the Crystallography Open Database"}, "values": {"bulk_modulus_in_GPa": 157, "shear_modulus_in_GPa": 21, "Young's_modulus_in_GPa": 61}, "notes_on_the_results": {"notes": ["Elastic constants in GPa (atoms relaxed under strains of about 2%): C₁₁ = 173, C₁₂ = 149, C₄₄ = 31.2.", "A polycrystal, by Hill's mean: bulk modulus 157 GPa, shear modulus 21.1 GPa, Young's modulus 60.5 GPa, Poisson's ratio 0.44."]}, "run_times": {"this_calculation": ["The learned potential PET-OMat, finite-difference Hessian to precondition DFT's relaxation, 2 runs (1 atom): 1 s each on 4 vCPUs (AMD EPYC).", "VASP, optB86b-vdW relaxation in a fixed cell for the elastic constants, 2 runs (1 atom, 28×28×28 k-mesh, 1 step): 2.0 min each on 16 vCPUs (AMD EPYC).", "Together these used 65 vCPU-minutes."]}}